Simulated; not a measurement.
{"material": "amorphous Si₈₀H₁₅C₅ at 2.215 g/cm³", "family": "covalent amorphous films", "design": {"base": "Si", "second": "C", "second_percent": 5, "third": "H", "third_percent": 15, "fourth": null, "fourth_percent": 0, "packing": 97}, "nominal_atomic_percent": {"C": 5.0, "H": 15.0, "Si": 80.0}, "method": "One cell of this glass, which learned potentials quenched from the melt and DFT then relaxed. One cell's values scatter about the glass's. Springs hindered gas molecules from forming while it was hot, and where there is Si they also hinder any O from bonding to C or H. The density is an input. So fast a quench leaves far more dangling bonds than a real film has, and the composition may really crystallise or unmix. VASP then calculated the cells in r²SCAN+rVV10 at one k-point, without spin. A cell counts as relaxed if no force is over 0.15 eV/Å. A learned potential proposes how the ions follow a strain or a field, and directions in which it slides are pinned. That can leave one cell's modulus a fifth too high. The moduli are Voigt's averages, an upper bound. Neighbours are counted within 0.4 Å of the sum of their covalent radii but not across four-membered rings, and their means are over the atoms other than hydrogen. The mean bond length averages each kind of bond's median, and leaves out bonds to hydrogen. The formation energy is from the elements' crystals and molecules, whose runs had their own cutoff and k-meshes, with no correction. The electrons' responses are plain r²SCAN's. The spectrum is of independent electrons on a finer mesh, with the empty bands raised by HSE06's shift. The index is at 633 nm, from ε∞ in a finite field, with that spectrum's dispersion. A defect's absorption can pull a cell's index below √ε∞.", "check_against_measurements": {"summary": "Against measurements on deposited films, at their measured densities, this method's mean error, and its root-mean-square error in a change, were: Young's modulus 15% high and 31% (9 cases, and 4 with no value); index 31% high and 76% (10 cases, and 7 with no value); dielectric constant κ 4% low and 23% (13 cases, and 1 with no value). Over amorphous materials of all sorts, they were 1% high and 2% for 50 bond lengths, and 1% high and 13% for 53 coordination numbers. The index did no better than predicting no change. No formation energy or thermal conductivity was compared.", "properties": {"Young's modulus": {"bar": "missed, with an error in a change of 31%, against a bar of 22% and 143% for predicting no change", "least_change_taken_as_resolved": "37%"}, "dielectric constant κ": {"bar": "missed, with an error in a change of 23%, against a bar of 15% and 40% for predicting no change", "least_change_taken_as_resolved": "27%"}, "mean bond length": {"bar": "missed, with an error in a change of 2.7% among films, against a bar of 2% and 22% for predicting no change", "least_change_taken_as_resolved": "4%"}, "mean coordination number": {"bar": "missed, with an error in a change of 13% (15% among films), against a bar of 10% and 69% for predicting no change", "least_change_taken_as_resolved": "17%"}}, "failed": {"refractive index": "an error in a change of 76%, against a bar of 3.5% and 18% for predicting no change"}}, "atoms_in_the_cell": {"C": 5, "H": 18, "Si": 91}, "density_g_per_cm3": 2.215, "youngs_modulus_gpa": 99.074, "mean_coordination": 3.958, "mean_bond_length_angstrom": 2.315, "formation_energy_ev_per_atom": 0.234, "pressure_gpa": 1.221, "bulk_modulus_gpa": 62.768, "shear_modulus_gpa": 40.048, "hse06_gap_between_levels_at_gamma_ev": 0.418, "failures": ["It gave no response to a field. Its ε∞ was very uneven or far too large, as a level in the gap can make it, and is left out."], "structure_from_the_learned_potential": {"cubic_cell_side_angstrom": 12.546, "positions_angstrom": {"C": [[4.973, 8.104, 9.293], [10.251, 11.98, 6.508], [11.006, 12.177, 7.592], [1.063, 7.834, 3.501], [7.958, 4.55, 10.937]], "H": [[8.001, 3.523, 10.544], [7.391, 4.584, 8.249], [9.003, 1.875, 6.208], [9.716, 3.86, 5.084], [6.102, 5.34, 6.492], [9.189, 12.2, 6.491], [5.841, 3.513, 9.334], [0.208, 0.977, 10.803], [4.122, 5.377, 8.486], [7.386, 1.139, 7.931], [9.931, 12.475, 3.383], [7.213, 12.078, 6.107], [10.149, 3.261, 7.535], [4.464, 7.506, 8.533], [10.652, 11.617, 5.564], [2.948, 2.135, 3.711], [5.27, 3.475, 5.544], [5.367, 0.724, 8.997]], "Si": [[11.583, 1.809, 10.381], [10.477, 10.413, 1.679], [6.794, 7.601, 9.426], [12.443, 3.79, 9.555], [9.423, 5.16, 1.71], [5.453, 6.61, 12.396], [5.428, 8.815, 3.159], [1.242, 11.821, 0.51], [3.368, 1.209, 6.566], [11.924, 7.001, 2.927], [11.454, 2.302, 1.694], [11.027, 8.871, 5.851], [7.353, 3.928, 1.828], [9.54, 4.596, 11.961], [0.358, 4.004, 4.338], [9.758, 1.399, 3.173], [0.322, 9.439, 4.269], [8.492, 1.077, 0.09], [2.383, 6.946, 4.647], [11.083, 4.389, 7.806], [3.743, 9.806, 2.013], [8.217, 9.063, 8.322], [3.818, 3.443, 5.856], [10.013, 6.211, 8.655], [2.262, 0.973, 3.074], [8.288, 7.058, 4.78], [3.719, 4.349, 2.117], [0.185, 10.675, 11.337], [12.198, 5.404, 6.063], [1.909, 3.2, 8.781], [12.289, 2.025, 5.398], [9.063, 11.349, 0.017], [6.157, 6.103, 5.22], [5.771, 5.012, 3.127], [4.076, 7.796, 10.925], [6.966, 10.718, 5.535], [5.582, 12.192, 12.409], [3.605, 11.631, 5.445], [10.33, 2.411, 12.222], [2.528, 3.026, 0.303], [2.607, 4.57, 4.139], [6.773, 1.206, 11.081], [3.885, 0.844, 8.853], [10.042, 9.212, 9.758], [12.528, 11.095, 2.53], [0.707, 8.617, 12.407], [5.393, 3.079, 10.691], [7.854, 0.415, 9.145], [7.357, 7.978, 11.677], [10.527, 11.19, 10.768], [7.658, 1.645, 2.167], [1.596, 6.573, 6.827], [10.246, 0.304, 9.176], [0.398, 5.483, 11.05], [2.014, 8.261, 1.871], [4.932, 9.918, 8.731], [11.855, 4.629, 2.26], [1.059, 8.156, 8.585], [4.572, 7.916, 5.109], [6.183, 7.009, 1.999], [6.059, 12.423, 2.185], [3.196, 2.424, 10.57], [3.926, 11.92, 3.094], [7.013, 10.524, 3.224], [8.467, 7.235, 2.398], [0.45, 0.126, 4.214], [7.822, 5.53, 9.311], [1.343, 11.055, 5.641], [11.201, 8.295, 0.965], [11.321, 8.169, 8.147], [6.481, 4.519, 12.144], [0.318, 11.903, 7.592], [4.446, 9.695, 12.333], [1.168, 1.528, 7.24], [10.777, 6.114, 10.822], [1.736, 7.333, 10.676], [3.276, 11.295, 9.584], [7.005, 10.326, 11.7], [9.713, 7.915, 11.726], [1.165, 10.484, 9.201], [3.05, 4.841, 7.6], [9.055, 9.387, 3.177], [4.927, 9.92, 6.38], [1.07, 1.477, 1.182], [9.986, 2.403, 5.233], [10.675, 6.778, 4.93], [3.005, 6.273, 1.024], [7.03, 10.778, 9.327], [1.128, 4.902, 0.592], [8.677, 9.15, 5.888], [3.346, 11.665, 11.886]]}}, "structure_relaxed_by_dft": {"cubic_cell_side_angstrom": 12.546, "positions_angstrom": {"C": [[4.977, 8.089, 9.329], [10.257, 11.991, 6.438], [10.994, 12.174, 7.549], [1.054, 7.844, 3.497], [8.006, 4.527, 10.943]], "H": [[8.057, 3.491, 10.555], [7.437, 4.533, 8.246], [9.024, 1.902, 6.213], [9.746, 3.857, 5.025], [6.042, 5.283, 6.527], [9.197, 12.225, 6.397], [5.851, 3.529, 9.339], [0.208, 0.967, 10.752], [4.122, 5.365, 8.495], [7.324, 1.174, 7.921], [9.943, 12.439, 3.355], [7.212, 12.068, 6.159], [10.144, 3.267, 7.555], [4.44, 7.502, 8.569], [10.681, 11.629, 5.501], [2.939, 2.211, 3.639], [5.306, 3.427, 5.571], [5.348, 0.721, 9.037]], "Si": [[11.578, 1.804, 10.345], [10.465, 10.453, 1.642], [6.801, 7.563, 9.403], [12.429, 3.82, 9.583], [9.4, 5.128, 1.747], [5.581, 6.612, 12.38], [5.449, 8.819, 3.192], [1.218, 11.838, 0.482], [3.367, 1.202, 6.585], [11.902, 7.03, 2.928], [11.443, 2.289, 1.685], [11.023, 8.9, 5.873], [7.329, 3.906, 1.836], [9.587, 4.598, 11.979], [0.373, 4.016, 4.323], [9.762, 1.365, 3.166], [0.292, 9.447, 4.268], [8.467, 1.106, 0.069], [2.384, 6.946, 4.639], [11.089, 4.39, 7.811], [3.743, 9.82, 2.089], [8.214, 9.045, 8.339], [3.847, 3.414, 5.855], [10.012, 6.222, 8.63], [2.295, 1.007, 3.033], [8.285, 7.034, 4.873], [3.7, 4.426, 2.077], [0.168, 10.668, 11.32], [12.2, 5.396, 6.055], [1.876, 3.227, 8.76], [12.314, 2.028, 5.37], [9.076, 11.401, 12.538], [6.145, 6.063, 5.267], [5.76, 5.02, 3.131], [4.103, 7.772, 10.995], [6.999, 10.716, 5.56], [5.563, 12.109, 12.398], [3.614, 11.618, 5.469], [10.334, 2.401, 12.203], [2.48, 3.065, 0.278], [2.638, 4.556, 4.134], [6.741, 1.171, 11.058], [3.859, 0.817, 8.883], [10.038, 9.194, 9.784], [12.515, 11.109, 2.513], [0.702, 8.635, 12.412], [5.402, 3.082, 10.693], [7.826, 0.422, 9.107], [7.384, 7.98, 11.641], [10.516, 11.204, 10.736], [7.654, 1.626, 2.169], [1.597, 6.571, 6.822], [10.228, 0.311, 9.127], [0.392, 5.522, 11.07], [1.997, 8.312, 1.882], [4.941, 9.91, 8.754], [11.789, 4.629, 2.304], [1.058, 8.127, 8.6], [4.582, 7.899, 5.136], [6.174, 7.012, 2.012], [6.081, 12.383, 2.183], [3.197, 2.476, 10.538], [3.945, 11.945, 3.118], [7.066, 10.509, 3.243], [8.45, 7.201, 2.504], [0.5, 0.14, 4.187], [7.853, 5.499, 9.302], [1.348, 11.051, 5.632], [11.199, 8.311, 0.972], [11.325, 8.178, 8.165], [6.52, 4.495, 12.141], [0.305, 11.895, 7.578], [4.348, 9.718, 12.382], [1.165, 1.523, 7.233], [10.775, 6.131, 10.796], [1.764, 7.35, 10.713], [3.245, 11.258, 9.572], [7.078, 10.328, 11.671], [9.713, 7.895, 11.754], [1.125, 10.457, 9.174], [3.067, 4.836, 7.578], [9.118, 9.379, 3.155], [4.953, 9.907, 6.396], [1.05, 1.483, 1.156], [10.004, 2.399, 5.219], [10.679, 6.801, 4.955], [2.875, 6.324, 0.993], [7.04, 10.777, 9.324], [1.049, 4.926, 0.631], [8.684, 9.136, 5.948], [3.306, 11.693, 11.863]]}}, "run_times": ["melt and quenches on learned NEPs in LAMMPS, and an anneal on PET-MAD-S 1.6, 6 runs (110 to 115 atoms): 5,426 to 6,006 s each on 4 vCPUs (AMD EPYC).", "r²SCAN+rVV10 relaxation in VASP, 6 runs (110 to 115 atoms): 467 to 997 s each on 16 vCPUs (AMD EPYC, Intel Xeon).", "r²SCAN response to a field in VASP, 4 runs (110 to 115 atoms): 1,553 to 2,726 s each on 16 vCPUs (AMD EPYC).", "r²SCAN+rVV10 force constants in VASP, 4 runs (110 to 115 atoms): 657 to 1,282 s each on 16 vCPUs (AMD EPYC).", "r²SCAN+rVV10 elastic constants in VASP, 6 runs (110 to 115 atoms): 757 to 1,600 s each on 16 vCPUs (AMD EPYC, Intel Xeon).", "HSE06 levels in VASP, 4 runs (110 to 115 atoms): 99 to 153 s each on 16 vCPUs (AMD EPYC, Intel Xeon).", "r²SCAN optical spectrum in VASP, 4 runs (110 to 115 atoms): 728 to 1,212 s each on 16 vCPUs (AMD EPYC)."]}